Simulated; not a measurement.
{"formula": "Bi12SbO20", "space_group": "I23", "property": "Mössbauer parameters", "of": {"nucleus": "121Sb"}, "method": {"name": "r²SCAN", "program": "dft", "known_error": "In our tests its isomer shifts missed 16 measured ones by 0.5 mm/s on average, and its quadrupole couplings missed 83 measured ones of various elements, three of them Sb's, by 10% in the median."}, "notes": ["The parameters are for atoms at rest. Velocities are for the γ ray of 37.13 keV.", "The isomer shift is against InSb, from the density at the nucleus by a straight line that is fitted to the measured shifts of 16 sites. In our tests that line put InSb itself at +0.47 mm/s, and not at zero. How well it ranks similar crystals hasn't been tested.", "The values leave out spin–orbit coupling."], "caution": "The crystal's structure or ground state is in some doubt; see the notes after the results.", "structure": {"cell": {"a": 10.319}, "sites": [["Bi", "24f", 0.0218, 0.1764, 0.3245], ["Sb", "2a", 0, 0, 0], ["O", "8c", 0.1928, 0.1928, 0.1928], ["O", "8c", 0.3939, 0.3939, 0.3939], ["O", "24f", 0.0089, 0.3654, 0.745]], "relaxed_in": "r²SCAN", "starting_structure": "a calculated one from the Materials Project"}, "values": {"sites": {"Sb": {"isomer_shift_mm_per_s": 5.36, "quadrupole_coupling_mm_per_s": 0}}}, "ground_state": {"method": "r²SCAN", "program": "dft", "energy_above_hull_meV_per_atom": 48, "magnetic_order": "none"}, "notes_on_the_results": {"notes": ["By Löwdin's projections, Sb's valence shell holds 1.10 s and 1.88 p electrons. These counts move charge from anions to cations, so they compare only between sites with like neighbours, and to about 0.03 electron. In a few test crystals an s electron was worth about −19 mm/s of shift, and a p electron +1.", "The remaining notes are on the crystal's structure and ground state.", "The ground state's Fermi level lies about 0.2 eV above a gap of about 2.9 eV, with 1 electron between them for every 33 atoms. A functional without exact exchange, or a high symmetry, can spread out a carrier that the real crystal traps.", "Spin–orbit coupling takes the ground state's density of states at the Fermi level from 0.25 to 0.20 per eV per atom."]}, "run_times": {"this_property": ["r²SCAN single point with electric field gradients, 2 runs (33 atoms): 14 s (5×5×5 k-mesh) and 36 s (6×6×6 k-mesh) on 16 vCPUs (Intel Xeon).", "r²SCAN single point (33 atoms, 6×6×6 k-mesh): 38 s on 16 vCPUs (Intel Xeon).", "Together these used 23 vCPU-minutes."]}}